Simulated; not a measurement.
{"formula": "AcOCl", "space_group": "P4/nmm", "property": "large polarons", "method": {"name": "r²SCAN, by Fröhlich's model and Feynman's solution of it, from the band masses, the Born charges and the vibrations at Γ", "program": "dft", "known_error": "In our tests on six simple semiconductors and halides, the electrons' coupling lay within 20% of the value that follows from measurements in five (listed by Devreese, arXiv:cond-mat/0004497) and was half of it in CuCl (whose measured phonon we took from memory), and holes, edges of d or f bands and compounds of Pb, Bi or Po weren't tested."}, "notes": ["Spin–orbit coupling is left out. Where an edge is made of the levels of Ac, other than s levels, it can change that carrier's mass severalfold, and the other values change with the mass.", "Masses are in electron masses, at the polar phonons' energy from each band edge, and α is the Fröhlich coupling. The model leaves out short-range forces, which can trap a carrier whatever its α.", "Here k is in the reciprocal vectors of the cell that is given.", "The remaining notes are on the crystal's structure and ground state.", "The gap in r²SCAN is typically 20 to 30% too narrow, by our tests."], "caution": "Some of these results are doubtful; see the notes after them.", "structure": {"origin_choice": 2, "cell": {"a": 4.258, "c": 7.138}, "sites": [["Ac", "2c", 0.25, 0.25, 0.1775], ["O", "2a", 0.75, 0.25, 0], ["Cl", "2c", 0.25, 0.25, 0.632]], "relaxed_in": "r²SCAN", "starting_structure": "a measured one from the Crystallography Open Database"}, "values": {"electron_frohlich_coupling": 2.53, "electron_polaron_binding_meV": 111, "electron_polaron_mass_m_e": 0.88, "hole_frohlich_coupling": null, "hole_polaron_binding_meV": null, "hole_polaron_mass_m_e": null, "mean_longitudinal_polar_phonon_meV": 43}, "ground_state": {"method": "r²SCAN", "program": "dft", "energy_above_hull_meV_per_atom": 0, "magnetic_order": "none"}, "notes_on_the_results": {"notes": ["ε∞ is 3.77 and ε₀ is 13.3, and 1/ε∞ − 1/ε₀, as a mean over directions, is 0.189. The longitudinal polar modes that screen most lie between 19 and 62 meV. One mean stands for them only roughly.", "Electrons, at Γ: the conductivity mass is 0.53, and α uses ⟨√m⟩² = 0.53. Summed over the polar modes, α is 2.53, and with a mean phonon of 42 meV the length √(ħ/2mω) is 13.0 Å. The polaron is bound by 111 meV, and its mass is 0.88.", "Holes, at a point near k = (0.29, 0.29, 0.44): the conductivity mass is 2.3, and α uses ⟨√m⟩² = 3.0. Summed over the polar modes, α is 6.00, and with a mean phonon of 42 meV the length √(ħ/2mω) is 5.5 Å. The polaron is bound by 281 meV, and its mass is 76. With the band's anisotropy, the coupling is taken to add to the polaron's mass as α = 8.07 would in a round band. By direction and band, the masses run from about 1.0 to 13 or more, so one mass stands for them only roughly. The polaron's binding and mass are unsure, since so strongly coupled a carrier may well trap itself and hop, which a large polaron's model doesn't describe. None of these numbers for the holes counts as a value, since in r²SCAN another valley at a point near k = (0.27, 0.27, 0.09), or a flat stretch of the band, lies within 0.05 eV of their edge, and the model leaves that out."]}, "run_times": {"this_property": ["r²SCAN DFPT Γ-point phonons, permittivity and Born charges with their ground state (6 atoms, 64 k-points, 64-point k-mesh for the field's response in a reduced basis, 288-point k-mesh for the sum of the electric susceptibility): 2.1 min on 4 vCPUs (AMD EPYC).", "r²SCAN single point with band energies, 5 runs (6 atoms, 64 k-points): from 4 s (bands at 1 k-point) to 11 s (bands at 190 k-points) on 4 vCPUs (AMD EPYC), summing to 32 s.", "Together these used 10 vCPU-minutes."]}}